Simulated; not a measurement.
{"formula": "TiTaNiAu", "space_group": "P4mm", "property": "Bader charges", "method": {"name": "r²SCAN, with Bader's analysis of the density", "program": "our DFT code", "known_error": "In our tests on over 100 crystals, our DFT code's and VASP's mean charges of an element differed by 0.01 e in the median, and by about 0.3 e at most, in perchlorates, where our DFT code's match a calculation with all the electrons."}, "notes": ["A Bader charge is not an oxidation state: in a salt it's usually smaller, and in an alloy it also counts how the atoms share the space.", "Our own script averages the atoms' charges, and gives any maximum of the density on a bond between two like atoms of a non-metal or metalloid to those atoms.", "Electrons between the atoms, as in an electride, count as an atom's unless the density has a maximum there.", "The values leave out spin–orbit coupling."], "structure": {"cell": {"a": 3.193, "c": 6.052}, "sites": [["Ti", "1a", 0, 0, 0], ["Ta", "1b", 0.5, 0.5, 0.2871], ["Ni", "1a", 0, 0, 0.4949], ["Au", "1b", 0.5, 0.5, 0.7523]], "relaxed_in": "r²SCAN", "starting_structure": "a calculated one from the Alexandria database"}, "values": {"mean_charges_e": {"Ti": 1.29, "Ta": 0.37, "Ni": -0.55, "Au": -1.11}, "mean_basin_volumes_Å3": {"Ti": 10.3, "Ta": 17.4, "Ni": 13.3, "Au": 20.7}}, "ground_state": {"method": "r²SCAN", "program": "our DFT code", "energy_above_hull_meV_per_atom": 54, "magnetic_order": "none"}, "run_times": {"this_property": ["Our DFT code, r²SCAN single point with Bader charges (4 atoms, 3,388 k-points): 38 s on 4 vCPUs (Intel Xeon)."]}}